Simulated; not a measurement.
{"formula": "Li3Ce3MnSe8", "space_group": "R-3m", "property": "band gap", "method": {"name": "HSE06, without phonons or spin–orbit coupling", "program": "dft", "known_error": "In our tests HSE06 and r²SCAN disagreed on which magnets are half-metals, as on Co₂MnSi and Co₂FeSi, and we have no test of one spin's gap against measurement."}, "notes": ["HSE06 exaggerates a metal's splitting of the spins, and can make a half-metal of one that really has no such gap, or no moments.", "The calculation keeps the crystal's symmetry, so it could miss a gap that needs orbitals or charges to order, or atoms to pair.", "The remaining notes are on the crystal's structure and ground state.", "r²SCAN leaves the 4f electron of trivalent Ce at the Fermi level, which can make an insulator a metal. A partly filled 4f shell has several states in r²SCAN, and a calculation can end in one that is up to 0.1 eV per atom above the lowest.", "Without a U, r²SCAN can turn an insulating sulfide or selenide with moments into a metal, as r²SCAN did GaV₄S₈ in our tests, though most such metals had no gap in HSE06 either.", "r²SCAN can give a metal moments that are too large, or that the real one lacks, and can choose the wrong order."], "caution": "The crystal's structure or ground state is in some doubt; see the notes after the results.", "values": {"band_gap_eV": 0.0, "gap_of_one_spin_eV": 2.54}, "structure": {"cell": {"a": 8.25, "c": 19.183}, "sites": [["Li", "9d", 0.5, 0, 0.5], ["Ce", "9e", 0.5, 0, 0], ["Mn", "3a", 0, 0, 0], ["Se", "6c", 0, 0, 0.2464], ["Se", "18h", 0.1528, 0.8472, 0.0805]], "relaxed_in": "r²SCAN", "starting_structure": "a calculated one from the Alexandria database"}, "ground_state": {"method": "r²SCAN", "program": "dft", "energy_above_hull_meV_per_atom": 56, "band_gap_eV": 0.0, "magnetic_order": "ferromagnetic"}, "notes_on_the_results": {"notes": ["The bands touch, cross or nearly do, so any gap is under 0.05 eV.", "The band edges aren't followed once the gap has closed, so how far the bands overlap or have crossed is unknown.", "It is a half-metal in HSE06: the minority spin has a gap of 2.54 eV, with the Fermi level about 0.4 eV above the gap's lower edge.", "In r²SCAN it is a half-metal too.", "The remaining notes are on the crystal's structure and ground state.", "The Mn ions lie on a symmetry axis and, by a rough count from the net moment, may have their d level partly filled. Uniform strains that split it led to no clearly lower state, but no run started from a Jahn–Teller distortion that alternates from ion to ion. So r²SCAN could have missed a gap that needs such a distortion, or an order of the orbitals or charges.", "The ground state's Fermi level lies about 0.4 eV below a gap of about 0.3 eV, with 2 holes between them for every 15 atoms."]}, "run_times": {"this_property": ["HSE06 single point with band energies, with its SCF unconverged (15 atoms, 50 k-points, bands at 11 k-points, spin-polarised): 74 s on 16 vCPUs (AMD EPYC).", "HSE06 single point with band energies (15 atoms, 50 k-points, bands at 11 k-points, spin-polarised): 17 min on 16 vCPUs (AMD EPYC).", "HSE06 single point with band energies (15 atoms, 50 k-points, bands at 11 k-points, spin-polarised): 7.7 min on 32 vCPUs (AMD EPYC).", "PBEsol+U single point, 3 runs (15 atoms, 9 k-points, spin-polarised): 9 to 87 s each on 4 vCPUs (AMD EPYC), summing to 2.0 min.", "PBEsol+U search for the lowest filling of the orbitals (15 atoms, 9 k-points, spin-polarised, light settings): 64 s on 4 vCPUs (AMD EPYC).", "Together these used 9.2 vCPU-hours."]}}